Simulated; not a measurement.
{"material": "amorphous B₀.₆Zn₀.₄O₁.₃ on 4H-SiC", "family": "amorphous insulators on GaN and silicon carbide", "design": {"channel": "4H-SiC", "host": "B", "guest": "Zn", "share": 0.4, "nitrogen": 0}, "what": "one periodic stack of amorphous B₀.₆Zn₀.₄O₁.₃ and 4H-SiC(0001), with two interfaces", "formula": "Zn21B32C120H24O81Si120", "method": "Quenched from the melt with the learned potential PET-MAD, and partly relaxed in r²SCAN with the channel's inner planes held. The barriers use this stack's line-up, HSE06 edges for the channel, and dielectric-dependent PBE0 edges for the vibrating glass. The channel is two mirrored halves, whose backs are capped with hydrogen and face each other across a gap.", "check_against_measurements": {"summary": "Barriers for holes were compared with 18 photoemission values from three groups, mostly of simple oxides on GaN. A change of insulator within one group's values was 0.63 eV off, against 1.03 eV for predicting no change, but among the metal oxides alone it was hardly better than predicting no change. Barriers for electrons failed the same check (1.6 eV off, no better than no change), and oxynitrides, the interface's own dipole and the other properties are unchecked.", "properties": {"barrier for holes": {"bar": "missed, with an error in a change of 0.63 eV, where 0.5 was allowed and predicting no change gives 1.03", "least_change_taken_as_resolved": "0.65 eV"}}, "failed": {"barrier for electrons": "an error in a change of 1.63 eV, against a bar of 0.50 and 1.60 for predicting no change"}}, "known_limit": "Against 12 measured cases on GaN and SiC, ten of this method's conduction edges were within about 0.8 eV, as often high as low. MgO's was about 3 eV too low, and that of an oxide of Al and Ti 1.5 eV too high. So a change in the barrier for electrons between insulators was no better than predicting none.", "caveats": ["By our own rule, a cell is partly crystallised if its cations' strongest Bragg peak is over half a perfect crystal's. Glassy ones have 0.15 to 0.4 of it, and some lie between.", "The hybrid's gaps of these glasses can miss those of real films by about 2 eV either way. Silica's is 9.9 eV against a measured 8.9 (Afanas'ev and Stesmans, 2000), and MgO's barriers on GaN are 2.3 eV for holes and 0.1 for electrons, against a measured 1.2 and 2.8 (Supardan and colleagues, 2019)."], "quench_ps": 14.4, "partly_crystallised": false, "strongest_bragg_peak_of_the_cations": 0.193, "barriers_ev": {"electrons": 0.577, "holes": 3.16}, "r2scan_gap_at_one_k_point_ev": 1.947, "largest_force_left_ev_angstrom": 0.057, "structure_from_learned_potential": {"lattice_angstrom": [[9.228, 5.328, 0.0], [-9.228, 5.328, 0.0], [0.0, 0.0, 45.84]], "sites_fractional": [["Si", 0.9925, 0.5006, 0.5974], ["Si", 0.1677, 0.8345, 0.5993], ["Si", 0.0124, 0.0081, 0.5991], ["Si", 0.1611, 0.335, 0.5981], ["Si", 0.3339, 0.6702, 0.5979], ["Si", 0.3343, 0.1732, 0.5976], ["Si", 0.5066, 0.5113, 0.5993], ["Si", 0.6691, 0.8331, 0.5968], ["Si", 0.504, 0.0034, 0.5981], ["Si", 0.6685, 0.3393, 0.5954], ["Si", 0.8348, 0.6661, 0.596], ["Si", 0.8324, 0.1733, 0.5977], ["C", 0.1655, 0.6676, 0.5849], ["C", 0.335, 0.0033, 0.5854], ["C", 0.1697, 0.1733, 0.5835], ["C", 0.3341, 0.502, 0.5858], ["C", 0.5024, 0.8364, 0.5841], ["C", 0.5004, 0.3398, 0.5849], ["C", 0.6697, 0.6694, 0.5829], ["C", 0.8383, 0.0044, 0.5862], ["C", 0.6651, 0.1696, 0.5834], ["C", 0.8324, 0.5021, 0.5813], ["C", 0.0024, 0.8366, 0.5849], ["C", 0.9988, 0.3374, 0.5835], ["Si", 0.1662, 0.6667, 0.5433], ["Si", 0.3335, 0.0003, 0.5435], ["Si", 0.167, 0.1678, 0.5428], ["Si", 0.3334, 0.5, 0.5436], ["Si", 0.5002, 0.8339, 0.5429], ["Si", 0.4997, 0.3348, 0.5431], ["Si", 0.6669, 0.6666, 0.5424], ["Si", 0.8348, 0.0009, 0.5437], ["Si", 0.6663, 0.167, 0.5426], ["Si", 0.8333, 0.5002, 0.5416], ["Si", 0.0006, 0.8341, 0.5433], ["Si", 0.9997, 0.3341, 0.5428], ["C", 0.1667, 0.5, 0.5293], ["C", 0.3333, 0.8333, 0.5293], ["C", 0.1667, 1.0, 0.5293], ["C", 0.3333, 0.3333, 0.5293], ["C", 0.5, 0.6667, 0.5293], ["C", 0.5, 0.1667, 0.5293], ["C", 0.6667, 0.5, 0.5293], ["C", 0.8333, 0.8333, 0.5293], ["C", 0.6667, 1.0, 0.5293], ["C", 0.8333, 0.3333, 0.5293], ["C", 0.0, 0.6667, 0.5293], ["C", 0.0, 0.1667, 0.5293], ["Si", 0.1667, 0.5, 0.488], ["Si", 0.3333, 0.8333, 0.488], ["Si", 0.1667, 1.0, 0.488], ["Si", 0.3333, 0.3333, 0.488], ["Si", 0.5, 0.6667, 0.488], ["Si", 0.5, 0.1667, 0.488], ["Si", 0.6667, 0.5, 0.488], ["Si", 0.8333, 0.8333, 0.488], ["Si", 0.6667, 1.0, 0.488], ["Si", 0.8333, 0.3333, 0.488], ["Si", 0.0, 0.6667, 0.488], ["Si", 0.0, 0.1667, 0.488], ["C", 0.1667, 0.6667, 0.4742], ["C", 0.3333, 0.0, 0.4742], ["C", 0.1667, 0.1667, 0.4742], ["C", 0.3333, 0.5, 0.4742], ["C", 0.5, 0.8333, 0.4742], ["C", 0.5, 0.3333, 0.4742], ["C", 0.6667, 0.6667, 0.4742], ["C", 0.8333, 0.0, 0.4742], ["C", 0.6667, 0.1667, 0.4742], ["C", 0.8333, 0.5, 0.4742], ["C", 0.0, 0.8333, 0.4742], ["C", 0.0, 0.3333, 0.4742], ["Si", 0.1667, 0.6667, 0.433], ["Si", 0.3333, 0.0, 0.433], ["Si", 0.1667, 0.1667, 0.433], ["Si", 0.3333, 0.5, 0.433], ["Si", 0.5, 0.8333, 0.433], ["Si", 0.5, 0.3333, 0.433], ["Si", 0.6667, 0.6667, 0.433], ["Si", 0.8333, 0.0, 0.433], ["Si", 0.6667, 0.1667, 0.433], ["Si", 0.8333, 0.5, 0.433], ["Si", 0.0, 0.8333, 0.433], ["Si", 0.0, 0.3333, 0.433], ["C", 1.0, 0.5, 0.4194], ["C", 0.1667, 0.8333, 0.4194], ["C", 0.0, 0.0, 0.4194], ["C", 0.1667, 0.3333, 0.4194], ["C", 0.3333, 0.6667, 0.4194], ["C", 0.3333, 0.1667, 0.4194], ["C", 0.5, 0.5, 0.4194], ["C", 0.6667, 0.8333, 0.4194], ["C", 0.5, 1.0, 0.4194], ["C", 0.6667, 0.3333, 0.4194], ["C", 0.8333, 0.6667, 0.4194], ["C", 0.8333, 0.1667, 0.4194], ["Si", 1.0, 0.5, 0.3781], ["Si", 0.1667, 0.8333, 0.3781], ["Si", 0.0, 0.0, 0.3781], ["Si", 0.1667, 0.3333, 0.3781], ["Si", 0.3333, 0.6667, 0.3781], ["Si", 0.3333, 0.1667, 0.3781], ["Si", 0.5, 0.5, 0.3781], ["Si", 0.6667, 0.8333, 0.3781], ["Si", 0.5, 1.0, 0.3781], ["Si", 0.6667, 0.3333, 0.3781], ["Si", 0.8333, 0.6667, 0.3781], ["Si", 0.8333, 0.1667, 0.3781], ["C", 0.1667, 0.6667, 0.3644], ["C", 0.3333, 0.0, 0.3644], ["C", 0.1667, 0.1667, 0.3644], ["C", 0.3333, 0.5, 0.3644], ["C", 0.5, 0.8333, 0.3644], ["C", 0.5, 0.3333, 0.3644], ["C", 0.6667, 0.6667, 0.3644], ["C", 0.8333, 0.0, 0.3644], ["C", 0.6667, 0.1667, 0.3644], ["C", 0.8333, 0.5, 0.3644], ["C", 0.0, 0.8333, 0.3644], ["C", 0.0, 0.3333, 0.3644], ["H", 0.1667, 0.6667, 0.341], ["H", 0.3333, 0.0, 0.341], ["H", 0.1667, 0.1667, 0.341], ["H", 0.3333, 0.5, 0.341], ["H", 0.5, 0.8333, 0.341], ["H", 0.5, 0.3333, 0.341], ["H", 0.6667, 0.6667, 0.341], ["H", 0.8333, 0.0, 0.341], ["H", 0.6667, 0.1667, 0.341], ["H", 0.8333, 0.5, 0.341], ["H", 0.0, 0.8333, 0.341], ["H", 0.0, 0.3333, 0.341], ["Si", 0.0036, 0.4992, 0.999], ["Si", 0.1631, 0.8402, 0.9983], ["Si", 0.9985, 0.998, 0.0003], ["Si", 0.163, 0.3371, 0.0013], ["Si", 0.3277, 0.662, 0.9992], ["Si", 0.3357, 0.1749, 0.9995], ["Si", 0.4962, 0.4965, 0.0008], ["Si", 0.6664, 0.8281, 0.9982], ["Si", 0.5002, 0.9992, 0.9991], ["Si", 0.6679, 0.3316, 0.9995], ["Si", 0.8352, 0.6652, 0.001], ["Si", 0.8306, 0.1637, 0.9978], ["C", 0.1652, 0.6715, 0.0126], ["C", 0.333, 0.004, 0.0119], ["C", 0.1662, 0.1686, 0.0129], ["C", 0.3327, 0.5002, 0.0149], ["C", 0.4984, 0.83, 0.012], ["C", 0.5021, 0.3339, 0.0141], ["C", 0.6652, 0.6631, 0.0131], ["C", 0.8315, 0.9973, 0.0128], ["C", 0.6655, 0.1651, 0.0135], ["C", 0.8355, 0.4977, 0.0131], ["C", 0.999, 0.8338, 0.0147], ["C", 0.9955, 0.3316, 0.014], ["Si", 0.1662, 0.6679, 0.0542], ["Si", 0.3333, 0.0009, 0.0541], ["Si", 0.1666, 0.1671, 0.0547], ["Si", 0.3334, 0.5004, 0.0553], ["Si", 0.4999, 0.8327, 0.054], ["Si", 0.5004, 0.3331, 0.055], ["Si", 0.6662, 0.6664, 0.0547], ["Si", 0.8327, 0.9996, 0.0543], ["Si", 0.6668, 0.1665, 0.0544], ["Si", 0.8341, 0.4991, 0.0546], ["Si", 0.0, 0.8333, 0.0552], ["Si", 0.9985, 0.3328, 0.0548], ["C", 0.1667, 0.5, 0.0685], ["C", 0.3333, 0.8333, 0.0685], ["C", 0.1667, 1.0, 0.0685], ["C", 0.3333, 0.3333, 0.0685], ["C", 0.5, 0.6667, 0.0685], ["C", 0.5, 0.1667, 0.0685], ["C", 0.6667, 0.5, 0.0685], ["C", 0.8333, 0.8333, 0.0685], ["C", 0.6667, 1.0, 0.0685], ["C", 0.8333, 0.3333, 0.0685], ["C", 0.0, 0.6667, 0.0685], ["C", 0.0, 0.1667, 0.0685], ["Si", 0.1667, 0.5, 0.1099], ["Si", 0.3333, 0.8333, 0.1099], ["Si", 0.1667, 1.0, 0.1099], ["Si", 0.3333, 0.3333, 0.1099], ["Si", 0.5, 0.6667, 0.1099], ["Si", 0.5, 0.1667, 0.1099], ["Si", 0.6667, 0.5, 0.1099], ["Si", 0.8333, 0.8333, 0.1099], ["Si", 0.6667, 1.0, 0.1099], ["Si", 0.8333, 0.3333, 0.1099], ["Si", 0.0, 0.6667, 0.1099], ["Si", 0.0, 0.1667, 0.1099], ["C", 0.1667, 0.6667, 0.1236], ["C", 0.3333, 0.0, 0.1236], ["C", 0.1667, 0.1667, 0.1236], ["C", 0.3333, 0.5, 0.1236], ["C", 0.5, 0.8333, 0.1236], ["C", 0.5, 0.3333, 0.1236], ["C", 0.6667, 0.6667, 0.1236], ["C", 0.8333, 0.0, 0.1236], ["C", 0.6667, 0.1667, 0.1236], ["C", 0.8333, 0.5, 0.1236], ["C", 0.0, 0.8333, 0.1236], ["C", 0.0, 0.3333, 0.1236], ["Si", 0.1667, 0.6667, 0.1648], ["Si", 0.3333, 0.0, 0.1648], ["Si", 0.1667, 0.1667, 0.1648], ["Si", 0.3333, 0.5, 0.1648], ["Si", 0.5, 0.8333, 0.1648], ["Si", 0.5, 0.3333, 0.1648], ["Si", 0.6667, 0.6667, 0.1648], ["Si", 0.8333, 0.0, 0.1648], ["Si", 0.6667, 0.1667, 0.1648], ["Si", 0.8333, 0.5, 0.1648], ["Si", 0.0, 0.8333, 0.1648], ["Si", 0.0, 0.3333, 0.1648], ["C", 1.0, 0.5, 0.1784], ["C", 0.1667, 0.8333, 0.1784], ["C", 0.0, 0.0, 0.1784], ["C", 0.1667, 0.3333, 0.1784], ["C", 0.3333, 0.6667, 0.1784], ["C", 0.3333, 0.1667, 0.1784], ["C", 0.5, 0.5, 0.1784], ["C", 0.6667, 0.8333, 0.1784], ["C", 0.5, 1.0, 0.1784], ["C", 0.6667, 0.3333, 0.1784], ["C", 0.8333, 0.6667, 0.1784], ["C", 0.8333, 0.1667, 0.1784], ["Si", 1.0, 0.5, 0.2197], ["Si", 0.1667, 0.8333, 0.2197], ["Si", 0.0, 0.0, 0.2197], ["Si", 0.1667, 0.3333, 0.2197], ["Si", 0.3333, 0.6667, 0.2197], ["Si", 0.3333, 0.1667, 0.2197], ["Si", 0.5, 0.5, 0.2197], ["Si", 0.6667, 0.8333, 0.2197], ["Si", 0.5, 1.0, 0.2197], ["Si", 0.6667, 0.3333, 0.2197], ["Si", 0.8333, 0.6667, 0.2197], ["Si", 0.8333, 0.1667, 0.2197], ["C", 0.1667, 0.6667, 0.2335], ["C", 0.3333, 0.0, 0.2335], ["C", 0.1667, 0.1667, 0.2335], ["C", 0.3333, 0.5, 0.2335], ["C", 0.5, 0.8333, 0.2335], ["C", 0.5, 0.3333, 0.2335], ["C", 0.6667, 0.6667, 0.2335], ["C", 0.8333, 0.0, 0.2335], ["C", 0.6667, 0.1667, 0.2335], ["C", 0.8333, 0.5, 0.2335], ["C", 0.0, 0.8333, 0.2335], ["C", 0.0, 0.3333, 0.2335], ["H", 0.1667, 0.6667, 0.2568], ["H", 0.3333, 0.0, 0.2568], ["H", 0.1667, 0.1667, 0.2568], ["H", 0.3333, 0.5, 0.2568], ["H", 0.5, 0.8333, 0.2568], ["H", 0.5, 0.3333, 0.2568], ["H", 0.6667, 0.6667, 0.2568], ["H", 0.8333, 0.0, 0.2568], ["H", 0.6667, 0.1667, 0.2568], ["H", 0.8333, 0.5, 0.2568], ["H", 0.0, 0.8333, 0.2568], ["H", 0.0, 0.3333, 0.2568], ["Zn", 0.2559, 0.8895, 0.8494], ["O", 0.0339, 0.1534, 0.7353], ["O", 0.8219, 0.1531, 0.9629], ["O", 0.6693, 0.8165, 0.9625], ["B", 0.4187, 0.1772, 0.7067], ["B", 0.3745, 0.3457, 0.9514], ["B", 0.902, 0.0098, 0.7931], ["O", 0.4527, 0.3185, 0.6963], ["O", 0.1953, 0.3617, 0.7878], ["B", 0.8375, 0.461, 0.7534], ["O", 0.2182, 0.6258, 0.6766], ["O", 0.3165, 0.116, 0.7279], ["O", 0.5178, 0.0066, 0.634], ["O", 0.6636, 0.8076, 0.6322], ["O", 0.6825, 0.4074, 0.8711], ["Zn", 0.2187, 0.1795, 0.8675], ["O", 0.499, 0.1277, 0.6931], ["B", 0.9507, 0.6367, 0.8448], ["B", 0.8205, 0.1713, 0.662], ["B", 0.5475, 0.3347, 0.8595], ["O", 0.3227, 0.3513, 0.9244], ["O", 0.7154, 0.3887, 0.7354], ["O", 0.0807, 0.7424, 0.8335], ["O", 0.4372, 0.3591, 0.8696], ["O", 0.5879, 0.9308, 0.9049], ["O", 0.3538, 0.3711, 0.7476], ["O", 0.5591, 0.8366, 0.7613], ["O", 0.0089, 0.9877, 0.9645], ["O", 0.6817, 0.368, 0.6312], ["B", 0.4944, 0.978, 0.8945], ["O", 0.3774, 0.5296, 0.8889], ["O", 0.3331, 0.1838, 0.6337], ["O", 0.9537, 0.1832, 0.6715], ["O", 0.9968, 0.4775, 0.6991], ["Zn", 0.7821, 0.3242, 0.8452], ["O", 0.8116, 0.4985, 0.673], ["O", 0.2343, 0.5033, 0.7454], ["O", 0.0236, 0.0653, 0.881], ["O", 0.0224, 0.4958, 0.9625], ["Zn", 0.839, 0.7433, 0.7539], ["B", 0.3359, 0.7144, 0.661], ["O", 0.4022, 0.1096, 0.7942], ["O", 0.7699, 0.1474, 0.8496], ["O", 0.5413, 0.0532, 0.7637], ["O", 0.1411, 0.2584, 0.8363], ["B", 0.9551, 0.0095, 0.74], ["O", 0.8843, 0.8975, 0.7204], ["O", 0.4856, 0.0919, 0.9046], ["O", 0.3399, 0.2762, 0.8083], ["O", 0.1917, 0.487, 0.9225], ["Zn", 0.8614, 0.7141, 0.6793], ["O", 0.7913, 0.2722, 0.6794], ["Zn", 0.0012, 0.2827, 0.7641], ["O", 0.9033, 0.1331, 0.7927], ["B", 0.1944, 0.1028, 0.6522], ["O", 0.8281, 0.8747, 0.907], ["O", 0.5039, 0.0001, 0.9638], ["O", 0.4734, 0.4734, 0.9648], ["O", 0.6708, 0.336, 0.9634], ["O", 0.2099, 0.6692, 0.777], ["B", 0.4675, 0.0283, 0.7894], ["O", 0.1753, 0.6729, 0.7261], ["Zn", 0.5596, 0.4478, 0.7282], ["Zn", 0.5303, 0.1678, 0.9419], ["O", 0.4213, 0.9065, 0.8689], ["Zn", 0.3552, 0.2094, 0.7658], ["B", 0.1408, 0.8616, 0.6624], ["B", 0.0792, 0.9301, 0.9489], ["O", 0.3411, 0.6755, 0.633], ["B", 0.1293, 0.6044, 0.6997], ["O", 0.8473, 0.6631, 0.9659], ["O", 0.2059, 0.0041, 0.6704], ["O", 0.2932, 0.627, 0.9646], ["B", 0.5987, 0.9688, 0.752], ["Zn", 0.6516, 0.811, 0.8841], ["O", 0.9003, 0.5069, 0.8291], ["Zn", 0.7254, 0.909, 0.7004], ["Zn", 0.2193, 0.2331, 0.7138], ["O", 0.6239, 0.6015, 0.8796], ["O", 0.2728, 0.0738, 0.841], ["O", 0.5252, 0.2493, 0.8361], ["Zn", 0.5251, 0.2683, 0.6598], ["O", 0.9495, 0.4945, 0.6319], ["O", 0.9147, 0.4003, 0.7638], ["O", 0.6782, 0.7071, 0.6766], ["B", 0.8239, 0.5021, 0.6414], ["B", 0.2223, 0.2983, 0.8119], ["O", 0.4291, 0.5716, 0.7824], ["O", 0.0725, 0.9387, 0.9189], ["B", 0.6247, 0.6834, 0.6484], ["B", 0.7502, 0.5605, 0.8838], ["B", 0.306, 0.4528, 0.7654], ["O", 0.6787, 0.7166, 0.7973], ["O", 0.0595, 0.029, 0.6336], ["B", 0.2042, 0.6135, 0.7496], ["O", 0.4504, 0.9277, 0.8098], ["B", 0.0821, 0.2403, 0.658], ["B", 0.1735, 0.4926, 0.9535], ["O", 0.3471, 0.2103, 0.9627], ["O", 0.6293, 0.6198, 0.7503], ["Zn", 0.9358, 0.125, 0.8471], ["O", 0.8904, 0.6032, 0.7628], ["Zn", 0.76, 0.7259, 0.9375], ["O", 0.6943, 0.0225, 0.6696], ["O", 0.1527, 0.8696, 0.9625], ["B", 0.293, 0.4574, 0.9132], ["O", 0.169, 0.8274, 0.6345], ["O", 0.5353, 0.5477, 0.6353], ["O", 0.8591, 0.9286, 0.8191], ["B", 0.9737, 0.9613, 0.9026], ["B", 0.5752, 0.6388, 0.7758], ["Zn", 0.6703, 0.9862, 0.944], ["O", 0.1838, 0.2115, 0.6709], ["B", 0.4815, 0.4989, 0.8802], ["B", 0.5559, 0.9564, 0.6583], ["O", 0.6242, 0.8111, 0.8408], ["B", 0.8743, 0.4194, 0.6837], ["O", 0.0515, 0.7574, 0.6809], ["O", 0.4559, 0.8336, 0.6726], ["Zn", 0.4064, 0.7482, 0.79], ["Zn", 0.675, 0.1998, 0.718], ["Zn", 0.5882, 0.9808, 0.8425], ["O", 0.772, 0.5658, 0.9138], ["Zn", 0.8493, 0.4995, 0.9444], ["B", 0.715, 0.8131, 0.82], ["O", 0.8183, 0.1907, 0.6317], ["O", 0.6921, 0.0338, 0.729], ["O", 0.8739, 0.6564, 0.8662], ["O", 0.8286, 0.6365, 0.6314], ["O", 0.1621, 0.3624, 0.9664], ["O", 0.9375, 0.9511, 0.7691], ["B", 0.3798, 0.1722, 0.8222], ["O", 0.1294, 0.3244, 0.6331], ["Zn", 0.0214, 0.5983, 0.7945]]}, "structure_after_r2scan": {"lattice_angstrom": [[9.228, 5.328, 0.0], [-9.228, 5.328, 0.0], [0.0, 0.0, 45.84]], "sites_fractional": [["Si", 0.9929, 0.4986, 0.5976], ["Si", 0.1676, 0.8325, 0.5994], ["Si", 0.0121, 0.0059, 0.5992], ["Si", 0.161, 0.3327, 0.5983], ["Si", 0.333, 0.6675, 0.598], ["Si", 0.3344, 0.1708, 0.5976], ["Si", 0.5054, 0.5086, 0.5992], ["Si", 0.6691, 0.8311, 0.5969], ["Si", 0.5038, 0.0009, 0.5984], ["Si", 0.6684, 0.3369, 0.5956], ["Si", 0.8344, 0.664, 0.5964], ["Si", 0.8325, 0.1705, 0.5979], ["C", 0.1655, 0.6661, 0.5851], ["C", 0.3351, 0.0012, 0.5856], ["C", 0.1697, 0.1714, 0.5837], ["C", 0.3333, 0.4999, 0.5859], ["C", 0.5019, 0.8341, 0.5845], ["C", 0.5005, 0.3378, 0.585], ["C", 0.6697, 0.6675, 0.5831], ["C", 0.8382, 0.0024, 0.5864], ["C", 0.6653, 0.1675, 0.5837], ["C", 0.8325, 0.5004, 0.5816], ["C", 0.002, 0.8344, 0.5853], ["C", 0.9987, 0.3354, 0.5838], ["Si", 0.1661, 0.6663, 0.5434], ["Si", 0.3336, 0.9999, 0.5435], ["Si", 0.167, 0.1675, 0.5429], ["Si", 0.3332, 0.4994, 0.5436], ["Si", 0.5002, 0.8336, 0.543], ["Si", 0.4997, 0.3345, 0.5431], ["Si", 0.667, 0.6663, 0.5425], ["Si", 0.8348, 0.0005, 0.5437], ["Si", 0.6662, 0.1666, 0.5427], ["Si", 0.8333, 0.4999, 0.5418], ["Si", 0.0004, 0.8336, 0.5434], ["Si", 0.9997, 0.3339, 0.5429], ["C", 0.1667, 0.5, 0.5293], ["C", 0.3333, 0.8333, 0.5293], ["C", 0.1667, 1.0, 0.5293], ["C", 0.3333, 0.3333, 0.5293], ["C", 0.5, 0.6667, 0.5293], ["C", 0.5, 0.1667, 0.5293], ["C", 0.6667, 0.5, 0.5293], ["C", 0.8333, 0.8333, 0.5293], ["C", 0.6667, 1.0, 0.5293], ["C", 0.8333, 0.3333, 0.5293], ["C", 0.0, 0.6667, 0.5293], ["C", 0.0, 0.1667, 0.5293], ["Si", 0.1667, 0.5, 0.488], ["Si", 0.3333, 0.8333, 0.488], ["Si", 0.1667, 1.0, 0.488], ["Si", 0.3333, 0.3333, 0.488], ["Si", 0.5, 0.6667, 0.488], ["Si", 0.5, 0.1667, 0.488], ["Si", 0.6667, 0.5, 0.488], ["Si", 0.8333, 0.8333, 0.488], ["Si", 0.6667, 1.0, 0.488], ["Si", 0.8333, 0.3333, 0.488], ["Si", 0.0, 0.6667, 0.488], ["Si", 0.0, 0.1667, 0.488], ["C", 0.1667, 0.6667, 0.4742], ["C", 0.3333, 0.0, 0.4742], ["C", 0.1667, 0.1667, 0.4742], ["C", 0.3333, 0.5, 0.4742], ["C", 0.5, 0.8333, 0.4742], ["C", 0.5, 0.3333, 0.4742], ["C", 0.6667, 0.6667, 0.4742], ["C", 0.8333, 0.0, 0.4742], ["C", 0.6667, 0.1667, 0.4742], ["C", 0.8333, 0.5, 0.4742], ["C", 0.0, 0.8333, 0.4742], ["C", 0.0, 0.3333, 0.4742], ["Si", 0.1667, 0.6667, 0.433], ["Si", 0.3333, 0.0, 0.433], ["Si", 0.1667, 0.1667, 0.433], ["Si", 0.3333, 0.5, 0.433], ["Si", 0.5, 0.8333, 0.433], ["Si", 0.5, 0.3333, 0.433], ["Si", 0.6667, 0.6667, 0.433], ["Si", 0.8333, 0.0, 0.433], ["Si", 0.6667, 0.1667, 0.433], ["Si", 0.8333, 0.5, 0.433], ["Si", 0.0, 0.8333, 0.433], ["Si", 0.0, 0.3333, 0.433], ["C", 1.0, 0.5, 0.4194], ["C", 0.1667, 0.8333, 0.4194], ["C", 0.0, 0.0, 0.4194], ["C", 0.1667, 0.3333, 0.4194], ["C", 0.3333, 0.6667, 0.4194], ["C", 0.3333, 0.1667, 0.4194], ["C", 0.5, 0.5, 0.4194], ["C", 0.6667, 0.8333, 0.4194], ["C", 0.5, 1.0, 0.4194], ["C", 0.6667, 0.3333, 0.4194], ["C", 0.8333, 0.6667, 0.4194], ["C", 0.8333, 0.1667, 0.4194], ["Si", 1.0, 0.5, 0.3781], ["Si", 0.1667, 0.8333, 0.3781], ["Si", 0.0, 0.0, 0.3781], ["Si", 0.1667, 0.3333, 0.3781], ["Si", 0.3333, 0.6667, 0.3781], ["Si", 0.3333, 0.1667, 0.3781], ["Si", 0.5, 0.5, 0.3781], ["Si", 0.6667, 0.8333, 0.3781], ["Si", 0.5, 1.0, 0.3781], ["Si", 0.6667, 0.3333, 0.3781], ["Si", 0.8333, 0.6667, 0.3781], ["Si", 0.8333, 0.1667, 0.3781], ["C", 0.1667, 0.6667, 0.3644], ["C", 0.3333, 0.0, 0.3644], ["C", 0.1667, 0.1667, 0.3644], ["C", 0.3333, 0.5, 0.3644], ["C", 0.5, 0.8333, 0.3644], ["C", 0.5, 0.3333, 0.3644], ["C", 0.6667, 0.6667, 0.3644], ["C", 0.8333, 0.0, 0.3644], ["C", 0.6667, 0.1667, 0.3644], ["C", 0.8333, 0.5, 0.3644], ["C", 0.0, 0.8333, 0.3644], ["C", 0.0, 0.3333, 0.3644], ["H", 0.1667, 0.6667, 0.341], ["H", 0.3333, 0.0, 0.341], ["H", 0.1667, 0.1667, 0.341], ["H", 0.3333, 0.5, 0.341], ["H", 0.5, 0.8333, 0.341], ["H", 0.5, 0.3333, 0.341], ["H", 0.6667, 0.6667, 0.341], ["H", 0.8333, 0.0, 0.341], ["H", 0.6667, 0.1667, 0.341], ["H", 0.8333, 0.5, 0.341], ["H", 0.0, 0.8333, 0.341], ["H", 0.0, 0.3333, 0.341], ["Si", 0.0029, 0.4977, 0.9992], ["Si", 0.163, 0.8381, 0.9988], ["Si", 0.9985, 0.9967, 0.0005], ["Si", 0.1628, 0.3355, 0.0015], ["Si", 0.3277, 0.661, 0.9997], ["Si", 0.3354, 0.1731, 0.9999], ["Si", 0.4959, 0.4953, 0.0013], ["Si", 0.666, 0.8262, 0.9987], ["Si", 0.4998, 0.9976, 0.9993], ["Si", 0.6669, 0.3301, 0.9998], ["Si", 0.8349, 0.6636, 0.0012], ["Si", 0.83, 0.1623, 0.9981], ["C", 0.1652, 0.6701, 0.0127], ["C", 0.333, 0.0025, 0.012], ["C", 0.1657, 0.1672, 0.0129], ["C", 0.3325, 0.4991, 0.015], ["C", 0.4983, 0.8289, 0.0121], ["C", 0.5016, 0.3326, 0.0143], ["C", 0.6652, 0.6618, 0.0133], ["C", 0.8315, 0.9961, 0.0128], ["C", 0.6651, 0.1639, 0.0136], ["C", 0.8348, 0.4963, 0.0132], ["C", 0.9985, 0.8323, 0.0148], ["C", 0.9953, 0.3301, 0.014], ["Si", 0.1661, 0.6677, 0.0543], ["Si", 0.3334, 0.0007, 0.0542], ["Si", 0.1665, 0.1668, 0.0547], ["Si", 0.3334, 0.5002, 0.0554], ["Si", 0.4998, 0.8323, 0.0541], ["Si", 0.5004, 0.3328, 0.0551], ["Si", 0.6662, 0.666, 0.0548], ["Si", 0.8328, 0.9993, 0.0543], ["Si", 0.6667, 0.1663, 0.0545], ["Si", 0.8339, 0.4988, 0.0547], ["Si", 0.9998, 0.833, 0.0552], ["Si", 0.9983, 0.3324, 0.0548], ["C", 0.1667, 0.5, 0.0685], ["C", 0.3333, 0.8333, 0.0685], ["C", 0.1667, 1.0, 0.0685], ["C", 0.3333, 0.3333, 0.0685], ["C", 0.5, 0.6667, 0.0685], ["C", 0.5, 0.1667, 0.0685], ["C", 0.6667, 0.5, 0.0685], ["C", 0.8333, 0.8333, 0.0685], ["C", 0.6667, 1.0, 0.0685], ["C", 0.8333, 0.3333, 0.0685], ["C", 0.0, 0.6667, 0.0685], ["C", 0.0, 0.1667, 0.0685], ["Si", 0.1667, 0.5, 0.1099], ["Si", 0.3333, 0.8333, 0.1099], ["Si", 0.1667, 1.0, 0.1099], ["Si", 0.3333, 0.3333, 0.1099], ["Si", 0.5, 0.6667, 0.1099], ["Si", 0.5, 0.1667, 0.1099], ["Si", 0.6667, 0.5, 0.1099], ["Si", 0.8333, 0.8333, 0.1099], ["Si", 0.6667, 1.0, 0.1099], ["Si", 0.8333, 0.3333, 0.1099], ["Si", 0.0, 0.6667, 0.1099], ["Si", 0.0, 0.1667, 0.1099], ["C", 0.1667, 0.6667, 0.1236], ["C", 0.3333, 0.0, 0.1236], ["C", 0.1667, 0.1667, 0.1236], ["C", 0.3333, 0.5, 0.1236], ["C", 0.5, 0.8333, 0.1236], ["C", 0.5, 0.3333, 0.1236], ["C", 0.6667, 0.6667, 0.1236], ["C", 0.8333, 0.0, 0.1236], ["C", 0.6667, 0.1667, 0.1236], ["C", 0.8333, 0.5, 0.1236], ["C", 0.0, 0.8333, 0.1236], ["C", 0.0, 0.3333, 0.1236], ["Si", 0.1667, 0.6667, 0.1648], ["Si", 0.3333, 0.0, 0.1648], ["Si", 0.1667, 0.1667, 0.1648], ["Si", 0.3333, 0.5, 0.1648], ["Si", 0.5, 0.8333, 0.1648], ["Si", 0.5, 0.3333, 0.1648], ["Si", 0.6667, 0.6667, 0.1648], ["Si", 0.8333, 0.0, 0.1648], ["Si", 0.6667, 0.1667, 0.1648], ["Si", 0.8333, 0.5, 0.1648], ["Si", 0.0, 0.8333, 0.1648], ["Si", 0.0, 0.3333, 0.1648], ["C", 1.0, 0.5, 0.1784], ["C", 0.1667, 0.8333, 0.1784], ["C", 0.0, 0.0, 0.1784], ["C", 0.1667, 0.3333, 0.1784], ["C", 0.3333, 0.6667, 0.1784], ["C", 0.3333, 0.1667, 0.1784], ["C", 0.5, 0.5, 0.1784], ["C", 0.6667, 0.8333, 0.1784], ["C", 0.5, 1.0, 0.1784], ["C", 0.6667, 0.3333, 0.1784], ["C", 0.8333, 0.6667, 0.1784], ["C", 0.8333, 0.1667, 0.1784], ["Si", 1.0, 0.5, 0.2197], ["Si", 0.1667, 0.8333, 0.2197], ["Si", 0.0, 0.0, 0.2197], ["Si", 0.1667, 0.3333, 0.2197], ["Si", 0.3333, 0.6667, 0.2197], ["Si", 0.3333, 0.1667, 0.2197], ["Si", 0.5, 0.5, 0.2197], ["Si", 0.6667, 0.8333, 0.2197], ["Si", 0.5, 1.0, 0.2197], ["Si", 0.6667, 0.3333, 0.2197], ["Si", 0.8333, 0.6667, 0.2197], ["Si", 0.8333, 0.1667, 0.2197], ["C", 0.1667, 0.6667, 0.2335], ["C", 0.3333, 0.0, 0.2335], ["C", 0.1667, 0.1667, 0.2335], ["C", 0.3333, 0.5, 0.2335], ["C", 0.5, 0.8333, 0.2335], ["C", 0.5, 0.3333, 0.2335], ["C", 0.6667, 0.6667, 0.2335], ["C", 0.8333, 0.0, 0.2335], ["C", 0.6667, 0.1667, 0.2335], ["C", 0.8333, 0.5, 0.2335], ["C", 0.0, 0.8333, 0.2335], ["C", 0.0, 0.3333, 0.2335], ["H", 0.1667, 0.6667, 0.2568], ["H", 0.3333, 0.0, 0.2568], ["H", 0.1667, 0.1667, 0.2568], ["H", 0.3333, 0.5, 0.2568], ["H", 0.5, 0.8333, 0.2568], ["H", 0.5, 0.3333, 0.2568], ["H", 0.6667, 0.6667, 0.2568], ["H", 0.8333, 0.0, 0.2568], ["H", 0.6667, 0.1667, 0.2568], ["H", 0.8333, 0.5, 0.2568], ["H", 0.0, 0.8333, 0.2568], ["H", 0.0, 0.3333, 0.2568], ["Zn", 0.2554, 0.8652, 0.8494], ["O", 0.0313, 0.1245, 0.7359], ["O", 0.8206, 0.1512, 0.9631], ["O", 0.6676, 0.8122, 0.9628], ["B", 0.417, 0.1519, 0.7062], ["B", 0.3777, 0.3441, 0.9518], ["B", 0.8969, 0.9764, 0.7934], ["O", 0.4546, 0.2943, 0.6962], ["O", 0.192, 0.3365, 0.787], ["B", 0.836, 0.4317, 0.7539], ["O", 0.2202, 0.6179, 0.6777], ["O", 0.3154, 0.0918, 0.7277], ["O", 0.5172, 0.0041, 0.6346], ["O", 0.6639, 0.8047, 0.6325], ["O", 0.6763, 0.3877, 0.8722], ["Zn", 0.214, 0.1546, 0.8669], ["O", 0.4978, 0.1025, 0.693], ["B", 0.9452, 0.6145, 0.8451], ["B", 0.8214, 0.1644, 0.6621], ["B", 0.5425, 0.3156, 0.8601], ["O", 0.328, 0.3506, 0.9245], ["O", 0.7122, 0.3587, 0.7365], ["O", 0.0779, 0.7179, 0.8343], ["O", 0.4313, 0.3397, 0.8695], ["O", 0.591, 0.9204, 0.9052], ["O", 0.3506, 0.3445, 0.7472], ["O", 0.5715, 0.8166, 0.7651], ["O", 0.0088, 0.9844, 0.9646], ["O", 0.6814, 0.3626, 0.6317], ["B", 0.4978, 0.9681, 0.8948], ["O", 0.3706, 0.5137, 0.8869], ["O", 0.3341, 0.1798, 0.6339], ["O", 0.9546, 0.1768, 0.6719], ["O", 0.9961, 0.4707, 0.6998], ["Zn", 0.7727, 0.3021, 0.8461], ["O", 0.8126, 0.4929, 0.6737], ["O", 0.2386, 0.484, 0.745], ["O", 0.0188, 0.0484, 0.8803], ["O", 0.0204, 0.4942, 0.9627], ["Zn", 0.8378, 0.7138, 0.7536], ["B", 0.3354, 0.7067, 0.6612], ["O", 0.4063, 0.0891, 0.7945], ["O", 0.7662, 0.1269, 0.8488], ["O", 0.5393, 0.024, 0.7644], ["O", 0.1398, 0.2359, 0.8357], ["B", 0.9499, 0.9803, 0.7399], ["O", 0.8783, 0.8706, 0.7201], ["O", 0.4911, 0.0834, 0.9045], ["O", 0.3358, 0.2497, 0.8074], ["O", 0.197, 0.4863, 0.9224], ["Zn", 0.8624, 0.7092, 0.6782], ["O", 0.7915, 0.2649, 0.6801], ["Zn", 0.9954, 0.2509, 0.7647], ["O", 0.9037, 0.1026, 0.7938], ["B", 0.1961, 0.0993, 0.652], ["O", 0.8236, 0.8583, 0.9065], ["O", 0.5024, 0.9957, 0.9639], ["O", 0.4744, 0.4718, 0.9652], ["O", 0.669, 0.3329, 0.9636], ["O", 0.2099, 0.6403, 0.7785], ["B", 0.4635, 0.0004, 0.7898], ["O", 0.1778, 0.6554, 0.7278], ["Zn", 0.5604, 0.4225, 0.7278], ["Zn", 0.5328, 0.1638, 0.9421], ["O", 0.423, 0.8932, 0.8695], ["Zn", 0.3552, 0.1838, 0.7654], ["B", 0.1418, 0.8584, 0.6627], ["B", 0.0775, 0.9244, 0.9494], ["O", 0.3369, 0.6682, 0.6332], ["B", 0.1319, 0.5924, 0.7009], ["O", 0.8472, 0.6595, 0.966], ["O", 0.2091, 0.002, 0.6705], ["O", 0.2944, 0.6259, 0.9649], ["B", 0.6007, 0.942, 0.7533], ["Zn", 0.6473, 0.7951, 0.8841], ["O", 0.8937, 0.4842, 0.8294], ["Zn", 0.721, 0.8881, 0.6988], ["Zn", 0.2165, 0.2089, 0.7136], ["O", 0.6177, 0.5831, 0.8794], ["O", 0.2716, 0.0502, 0.8409], ["O", 0.5226, 0.2306, 0.8366], ["Zn", 0.5234, 0.2462, 0.659], ["O", 0.949, 0.4903, 0.6323], ["O", 0.9133, 0.3713, 0.7644], ["O", 0.6765, 0.7009, 0.6765], ["B", 0.8229, 0.4964, 0.6418], ["B", 0.2194, 0.2733, 0.8111], ["O", 0.4276, 0.5429, 0.7826], ["O", 0.0686, 0.9292, 0.9192], ["B", 0.623, 0.6787, 0.648], ["B", 0.7448, 0.5434, 0.8844], ["B", 0.3045, 0.4276, 0.7648], ["O", 0.6742, 0.6777, 0.7988], ["O", 0.06, 0.0255, 0.634], ["B", 0.2058, 0.5909, 0.7505], ["O", 0.4401, 0.8989, 0.8104], ["B", 0.0835, 0.2356, 0.6582], ["B", 0.1803, 0.4919, 0.9536], ["O", 0.3476, 0.2087, 0.963], ["O", 0.6286, 0.5911, 0.7508], ["Zn", 0.9326, 0.106, 0.846], ["O", 0.8893, 0.5743, 0.7633], ["Zn", 0.7535, 0.7162, 0.9386], ["O", 0.6942, 0.0161, 0.6701], ["O", 0.1523, 0.8663, 0.963], ["B", 0.2936, 0.4508, 0.9127], ["O", 0.1685, 0.8238, 0.6349], ["O", 0.5328, 0.5441, 0.6353], ["O", 0.8528, 0.895, 0.8193], ["B", 0.9691, 0.946, 0.9023], ["B", 0.5739, 0.6072, 0.7766], ["Zn", 0.6702, 0.9821, 0.9448], ["O", 0.1857, 0.2078, 0.6712], ["B", 0.4749, 0.481, 0.8794], ["B", 0.5555, 0.9509, 0.6585], ["O", 0.6162, 0.7847, 0.84], ["B", 0.8741, 0.4127, 0.6842], ["O", 0.0535, 0.7563, 0.6816], ["O", 0.4565, 0.8259, 0.6725], ["Zn", 0.4078, 0.7203, 0.7915], ["Zn", 0.6738, 0.1724, 0.7176], ["Zn", 0.5855, 0.9586, 0.8425], ["O", 0.7664, 0.5525, 0.9142], ["Zn", 0.8506, 0.4952, 0.945], ["B", 0.7087, 0.7808, 0.8202], ["O", 0.8187, 0.1844, 0.6321], ["O", 0.689, 0.0048, 0.7295], ["O", 0.8688, 0.6356, 0.8663], ["O", 0.8269, 0.6315, 0.6321], ["O", 0.1642, 0.3614, 0.9665], ["O", 0.9308, 0.9192, 0.7689], ["B", 0.379, 0.1498, 0.8222], ["O", 0.1303, 0.3202, 0.6336], ["Zn", 0.0207, 0.5738, 0.7955]]}, "definitions": "The barrier for holes is the channel's valence edge less the insulator's, and that for electrons is the insulator's conduction edge less the channel's. By our own rule, the glass's valence edge passes over one filled level for every 20 anions, which in oxides usually puts it 0.2 to 0.7 eV under the highest, and with nitrogen can put it further. Its conduction edge passes over up to as many empty levels that are spread over fewer than ten atoms.", "run_times": ["r²SCAN and HSE06 on the channel's crystal (8 atoms): 8 s on 16 vCPUs (Intel Xeon).", "melt, quench and vibrations of the glass with PET-MAD, 6 runs (138 atoms): 1,757 to 4,021 s each on 4 vCPUs (AMD EPYC, Intel Xeon).", "r²SCAN relaxation of the glass in the DFT code, 6 runs (138 atoms): 434 to 750 s each on 16 vCPUs (Intel Xeon).", "levels of the glass in the DFT code, once with HSE06 and twice with dielectric-dependent PBE0, 6 runs (138 atoms): 511 to 1,264 s each on 16 vCPUs (Intel Xeon).", "melt and quench of the insulator on the channel with PET-MAD, 10 runs (302 atoms): 878 to 2,136 s each on 16 vCPUs (AMD EPYC, Intel Xeon).", "r²SCAN relaxation of the stack in the DFT code, 10 runs (398 atoms): 203 to 544 s each on 16 vCPUs (Intel Xeon)."]}